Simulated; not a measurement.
{"formula": "Cs3TiOF5", "space_group": "I4mm", "property": "refractive index and optical absorption", "method": {"name": "r²SCAN by independent particles, moved to HSE06's gap, without excitons, local fields, phonons or spin–orbit coupling", "program": "dft", "known_error": "In our tests on 54 crystals with direct gaps over 1.2 eV, it missed the refractive index measured below the gap by 3% on average, while Abbe numbers were about a quarter too high, and absorption near the edge was often only half the measured."}, "notes": ["The onsets share the error of HSE06's gap. In our tests on 35 oxides of early transition metals to which it gave over 4 eV, HSE06's gap was always wider than the measured one, mostly an edge of absorption, by 1.0 eV on average.", "Coordinates of k are in the reciprocal axes of the conventional cell.", "The remaining notes are on the crystal's structure and ground state.", "In a wide-gap oxide of Ti, V, Nb, Ta, Mo or W, the gap in r²SCAN is typically 0 to 15% below the measured edge of absorption, by our tests."], "caution": "Some of these results are doubtful; see the notes after them.", "structure": {"cell": {"a": 6.687, "c": 9.525}, "sites": [["Cs", "2a", 0, 0, 0], ["Cs", "4b", 0, 0.5, 0.2444], ["Ti", "2a", 0, 0, 0.4866], ["O", "2a", 0, 0, 0.3078], ["F", "2a", 0, 0, 0.7076], ["F", "8c", 0.2033, 0.2033, 0.511]], "relaxed_in": "r²SCAN", "starting_structure": "a guess, made by putting other elements into another crystal's structure, and relaxing or resizing it with learned potentials"}, "values": {"refractive_index_at_long_wavelengths": 1.57, "electronic_permittivity": 2.46, "refractive_index_at_589_nm": 1.58, "refractive_index_at_589_nm_by_polarisation": {"across c": 1.55, "along c": 1.65}, "birefringence_at_long_wavelengths": 0.092, "birefringence_at_589_nm": 0.1, "abbe_number": 59, "onset_of_direct_absorption_at_1_per_μm_eV": 6.24, "onset_above_band_gap_eV": 0.08, "onset_of_direct_absorption_at_10_per_μm_eV": 6.97, "direct_absorption_at_589_nm_per_μm": 0, "efficiency_of_an_ideal_solar_cell_0.5_μm_thick_by_direct_absorption_percent": 0.0}, "ground_state": {"method": "r²SCAN", "program": "dft", "energy_above_hull_meV_per_atom": 0, "magnetic_order": "none"}, "notes_on_the_results": {"notes": ["Every transition is moved up by 1.51 eV, which makes the least direct gap 6.17 eV, as in HSE06. That is also its band gap, to within 0.02 eV.", "The transition across r²SCAN's least direct gap, at a point near k = (0.06, 0.06, 1), is forbidden or nearly so: its Kane energy 2|p|²/m is under 0.01 eV. The first transition at that point whose mean Kane energy is 1 eV or more lies 1.02 eV higher.", "Some polarisation reaches 1 per μm at 6.22 eV, but from 6.35 to 6.90 eV none does, and only at 6.97 eV do they all. By axis, it is first reached at 6.22 eV across c and 6.91 eV along c. In between, the strongest absorption falls back to 0.00 per μm, at 6.76 eV.", "Up to 13 eV, the mean ε₂, smoothed by 0.1 eV, has 5 peaks, of which the lowest in energy and the most prominent are 3.7 at 7.1 eV, 1.5 at 8.1 eV, 2.2 at 9.1 eV and 2.6 at 10.3 eV.", "A weaker band lies below the main absorption, and the onset at 1 per μm may be either's."]}, "run_times": {"this_property": ["HSE06 single point with band energies (10 atoms, 3×3×3 k-mesh, bands at 6 k-points): 22 s on 16 vCPUs (Intel Xeon).", "r²SCAN single point with independent-particle optics (10 atoms, 75 k-points, 86 bands, k·p interpolation between the k-points): 53 s on 4 vCPUs (Intel Xeon).", "r²SCAN single point with independent-particle optics (10 atoms, 75 k-points, 1 k-point for the optics, 29 empty bands): 24 s on 4 vCPUs (Intel Xeon).", "Together these used 11 vCPU-minutes."]}}